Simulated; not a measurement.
{"formula": "Ba2AgBi2", "space_group": "C2/m", "property": "orbital make-up of the electronic states", "method": {"name": "r²SCAN+rVV10, with Löwdin's projections of the states", "program": "our DFT code", "known_error": "In our tests on 61 crystals, our DFT code and VASP agreed within 0.05 eV on a centre and 1 point on a share nine times in ten, but another choice of orbitals often changes a share by 10 to 60% of itself, and typically moves a centre by 0.1 eV, or by 0.3 for an early metal's d and 0.7 for a metal's p."}, "notes": ["Our DFT code projects the states on free atoms' orbitals, made orthogonal by Löwdin's method, and our own script averages over energy, so counts and shares are approximate.", "A shell's centre is the mean energy of the middle 80% of its filled states, over all its element's atoms, and its marks are the means around their 10% and 90% points. Its count includes its share of the bonds, so a formally empty shell has one too.", "Energies are from the Fermi level, and states are counted down to −12 eV, or −17 for Ba 5p, Bi 6s and Bi 6p. A shell may have gaps between its marks, so its centre is a mean and needn't be a level. Weight in a distant band can pull a mark far out, and the centre too.", "Densities of states are of both spins, and are converged to about 5%, except beside narrow peaks and in dips. Those at the Fermi level are averaged over about 0.1 eV, so beside a steep edge they take in its tail.", "The rest of the states lies in shells that aren't named, such as most elements' outer s, or in no orbital, as between the atoms. Most metals' empty p shells aren't projected on, so their neighbours' counts and shares take in part of that weight.", "The empty d shell of Ba is projected on for the shares, and not for the counts.", "The d shell of Ba is wide enough to take in part of the neighbours' states, so its weight at the Fermi level can be too high.", "These states are calculated without spin–orbit coupling, which would split Ba 5p and Bi 6p."], "values": {"filled_shells": {"Ba 5p": {"electrons_per_atom": 6.0, "centre_eV": -14.24, "lower_mark_eV": -14.5, "upper_mark_eV": -14.0}, "Ag 4d": {"electrons_per_atom": 9.9, "centre_eV": -5.23, "lower_mark_eV": -5.5, "upper_mark_eV": -4.7}, "Bi 6s": {"electrons_per_atom": 1.8, "centre_eV": -10.72, "lower_mark_eV": -12.1, "upper_mark_eV": -8.9}, "Bi 6p": {"electrons_per_atom": 4.5, "centre_eV": -2.04, "lower_mark_eV": -4.6, "upper_mark_eV": -0.8}}, "states_at_the_fermi_level_per_eV_per_atom": 0.049, "mean_states_per_eV_per_atom_in_ranges_from_the_fermi_level": {"−1.5 to 0 eV": 0.49, "−0.3 to 0 eV": 0.034, "0 to 0.3 eV": 0.19, "0 to 1.5 eV": 0.52}, "shares_at_the_fermi_level_percent": {"Bi 6p": 46, "Ba 5d": 27, "Bi 6s": 7, "Ag 4d": 3, "the rest": 17}, "states_at_the_fermi_level_per_eV_per_atom_of_its_element": {"Ba 5d": 0.033, "Ag 4d": 0.007, "Bi 6s": 0.008, "Bi 6p": 0.056}}, "structure": {"cell": {"a": 12.767, "b": 4.896, "c": 12.605, "beta": 112.25}, "sites": [["Ba", "4i", 0.0764, 0, 0.4026], ["Ba", "4i", 0.3124, 0, 0.8527], ["Ag", "4i", 0.4156, 0, 0.184], ["Bi", "4i", 0.0587, 0, 0.9157], ["Bi", "4i", 0.3359, 0, 0.3633]], "relaxed_in": "r²SCAN+rVV10", "starting_structure": "a calculated one from the Alexandria database"}, "ground_state": {"method": "r²SCAN+rVV10", "program": "our DFT code", "energy_above_hull_meV_per_atom": 62, "magnetic_order": "none"}, "notes_on_the_results": {"notes": ["Within 1.5 eV of the Fermi level the density of states, per eV and atom and averaged over about 0.1 eV, is highest (1.01) at −0.80 eV. It stays above half of that from −0.93 to −0.63 eV. Within 1.5 eV of the Fermi level it is lowest (0.030) at −0.10 eV.", "The remaining notes are on the crystal's structure and ground state.", "Spin–orbit coupling takes the ground state's density of states at the Fermi level from 0.05 to 0.08 per eV per atom."]}, "run_times": {"this_property": ["Our DFT code, r²SCAN+rVV10 single point with density of states, 2 runs (10 atoms, 8×8×8 k-mesh, 15×15×15 k-mesh for the density of states): 2.9 to 3.5 min each on 16 vCPUs (AMD EPYC).", "Of these, the runs added for the analysis of the shells (methods run: r²SCAN+rVV10) used 46 vCPU-minutes.", "Of these, the runs added for the analysis of the Fermi level (methods run: r²SCAN+rVV10) used 57 vCPU-minutes.", "A calculation may also rest on runs that weren't added for it."]}}